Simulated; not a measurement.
{"reaction": "[Fe(C₅H₇O₂)(H₂O)₄]²⁺ + C₅H₇O₂⁻ ⇌ [Fe(C₅H₇O₂)₂(H₂O)₂]⁺ + 2 H₂O", "what": "Binding of C₅H₇O₂⁻, to give Fe(III) with 2 × acetylacetonate, at a net charge of +1", "ligand": {"name": "acetylacetonate", "as_a_neutral_molecule": "C₅H₈O₂", "SMILES_without_its_movable_protons,_and_with_its_donors_numbered": "CC(=[O:1])[CH-:3]C(C)=[O:2]"}, "about": "An equilibrium in water at 25 °C and infinite dilution, of the sort that decides what wet etches, cleans and polishes dissolve and keep in solution. A complex here has one central atom, and is given in its lowest form found, with whatever number of bound waters that has. Ions and ligands are crossed to fill series, so many of these species would really precipitate, polymerise or react further, or form too slowly to be seen, and none of that is considered.", "series": ["Binding of C₅H₇O₂⁻, to give M(III) with 2 × acetylacetonate, at a net charge of +1", "Binding of L, with a charge of −1, to give Fe(III) with 2 × L, at a net charge of +1", "Binding of C₅H₇O₂⁻, to give Fe(III) with n × acetylacetonate, at a net charge of +3 − n"], "method": {"solvent": "There are two models of the water, both inside a continuum. The fuller one gives each solute 12 explicit outer waters, beyond any that are bound to its centre. The other has no outer waters. The continuum has no hydrogen bonds, and hydrates small or highly charged ions too weakly, so without outer waters a reaction that neutralises charge is often too favourable by many powers of ten.", "structures": "The learned potential OrbMol-v2, with a cheap continuum and corrections from DFT, searched the number of bound waters, the donors, the protons' places, the shape and the conformation. The lowest forms were then relaxed in B3LYP-D4 by PySCF, in C-PCM water with SMD's radii, with def2-SVP on H to F, def2-TZVP on heavier atoms (less the main groups' f functions), and diffuse functions on N, chalcogens and halogens. They were ranked by their free energy in ωB97M-V, the main method, less 8 kJ/mol for each bound water, which is our estimate of its gain from outer waters. The lowest was given outer waters, as were any close second and any likely form with one or two more bound waters, which may last only among outer ones. The lowest of those was then taken, by that method and the potential's vibrations, or by DFT's own where those were in doubt. It's used in every method. The model with no outer waters uses the form from which that cluster was begun, which needn't be its own lowest. Except under its clusters, a species is described below as it is with no outer waters.", "outer_waters": "The learned potential searched about 250 arrangements of the outer waters on that form, and B3LYP-D4 relaxed the whole of the likeliest cluster in which the solute keeps its protons and ligands. Its vibrations are from one-sided differences of DFT's forces, less the potential's estimate of their anharmonic error. A solute X has the chemical potential of X(H₂O)₁₂, less that of (H₂O)₁₂ at a twelfth of the liquid's concentration. One minimum so stands for the liquid's many arrangements. Bound waters may come off as it relaxes, which leaves more than 12 outer ones, and those further ones are subtracted at water's own chemical potential. The solute's conformation isn't searched again among the waters, so it may keep an inner hydrogen bond that they would really open. A free ligand, or an ion with only water's ligands, usually has the mean of two or three independent searches. Any CCSD(T) value with outer waters is ωB97M-V's, plus what CCSD(T) changes in the reaction without them, in which each proton is for this counted as H₃O⁺ less H₂O. There is none if a species has another form among the waters.", "free_energies": "All methods share the terms for nuclear motion: a rigid rotor with B3LYP-D4's unscaled harmonic vibrations, from differences of its forces, with Grimme's free-rotor entropy for modes under about 100 cm⁻¹. Small imaginary wavenumbers, which waters' nearly free turns often give, count as real. The terms include the spin's multiplicity and the symmetry number, which for a complex and its clusters is that of its donors on the nearest ideal polyhedron, halved if it's chiral and its ligand isn't. A linear complex has the whole molecule's, if that is larger. Other forms, conformers and orbital degeneracy aren't counted. Solutes are at 1 mol/L, and water is the pure liquid.", "stand_ins": "So it searched again, with a closed-shell element standing in for the centre, for the forms of [Fe(C₅H₇O₂)(H₂O)₄]²⁺, and for the forms of [Fe(C₅H₇O₂)₂(H₂O)₂]⁺. DFT relaxed both results with the real element, and the second was taken if it was clearly lower or a new form.", "energies": "Final energies are single points by PySCF, in the def2-TZVPD basis with density fitting, in SMD's continuum of water at 25 °C, with SMD18's radii for Br and I and at least 2 Å for each metal. Elements past Kr have def2's scalar-relativistic core potentials, and there is no other relativity, no spin–orbit coupling and no counterpoise correction. The second continuum is C-PCM, with 1.2 times the van der Waals radii (1.32 Å for H, and at least 2.4 Å for metals) and no surface tensions. The values in a vacuum are on the same structures. There most ions with two or more negative charges don't bind their last electrons, which only the basis holds in. Open shells are unrestricted. Several fillings of the centre's open shell were tried where its levels lie close.", "water": "With outer waters, a water molecule's chemical potential is the step from (H₂O)₁₂ to (H₂O)₁₃, by the means of about 16 searches of each. Without them, it's that of one molecule in the continuum, at 55.34 mol/L.", "properties": "Charges, spins and Wiberg's bond orders are of ωB97M-V's orbitals in SMD, in intrinsic atomic orbitals that are built on the free atoms' Hartree–Fock orbitals. The frontier levels are that calculation's too, where the lowest empty one is often a diffuse state, and the dipole is about the centre of mass.", "tests": "Of 464 species that were searched again with twice the starts, 13 came out over 14 kJ/mol lower with outer waters, which is 2.5 powers of ten in a constant, and 13 as much higher. The largest fall was 25 kJ/mol. Of 925 searches of outer waters on ions that had several, 1 ended over 25 kJ/mol above their middle one, or the lower of two. Such a stray is left out, but wouldn't be noticed in a complex with a ligand, which nearly always has only one. In 189 reactions with no outer waters, ωB97M-V/def2-QZVPPD was 2.9 kJ/mol from the main method on average (4.2% of their free energies' mean size). In 189 reactions with no outer waters, ωB97M-V by Psi4 was 0.9 kJ/mol from the main method on average (1.3% of their free energies' mean size).", "runs": "The runs below include those on rival forms, whose warnings needn't apply to the forms that are used."}, "results": [{"model": "with 12 outer waters", "equation": "[Fe(C₅H₇O₂)(H₂O)₄]²⁺ + C₅H₇O₂⁻ ⇌ [Fe(C₅H₇O₂)₂(H₂O)₂]⁺ + 2 H₂O", "known_error": "Against 553 binding constants that were measured, or follow from measured constants, ωB97M-V's values with 12 outer waters were 2.5 powers of ten off on average (50% of their mean size), with a mean error of +1.8. The other methods' average misses were: PBE0-D3(BJ) 3.3, r²SCAN-D4 2.9, CCSD(T) 2.5 (on 131). Between like-charged cases that differ only in the ion or the ligand, the 2741 changes were off by 67% of their measured mean size, and 92% of the 1754 of a power of ten or more had the right sign. Within one oxidation state, the 2708 changes were off by 67% of their measured mean size, and 92% of the 1736 of a power of ten or more had the right sign. The check of ωB97M-V, whose marks were 2 powers of ten, 50% and 85%, was missed. For the 172 with a ligand that we class, like this one, as binding by two donors, the mean error was +2.3, with a standard deviation of 1.8. For the 137 with this case's charges, the mean error was +1.3, with a standard deviation of 2.0. For the 19 with this ion, the mean error was +2.4, with a standard deviation of 4.2. For the 27 with this ligand, the mean error was +2.8, with a standard deviation of 1.5.", "scatter": "Independent searches of one solute's outer waters scatter by about 6 kJ/mol, which here is a standard deviation of about 1.5 in the value.", "log₁₀ K of binding": {"ωB97M-V": 11.2, "PBE0-D3(BJ)": 11.6, "r²SCAN-D4": 11.3}, "agreement": "The 3 methods agree in sign, and span 0.4, or 4% of ωB97M-V's value. They share the structures and the model of the water, whose errors aren't in that spread."}, {"model": "with no outer waters", "equation": "[Fe(C₅H₇O₂)(H₂O)₄]²⁺ + C₅H₇O₂⁻ ⇌ [Fe(C₅H₇O₂)₂(H₂O)₂]⁺ + 2 H₂O", "known_error": "Against 553 binding constants that were measured, or follow from measured constants, ωB97M-V's values with no outer waters were 9.3 powers of ten off on average (185% of their mean size), with a mean error of +9.3. The other methods' average misses were: PBE0-D3(BJ) 10.0, r²SCAN-D4 10.1, LC-ωPBE-D3(BJ) 10.4, CCSD(T) 9.1 (on 188). Between like-charged cases that differ only in the ion or the ligand, the 2741 changes were off by 121% of their measured mean size, and 93% of the 1754 of a power of ten or more had the right sign. Within one oxidation state, the 2708 changes were off by 120% of their measured mean size, and 93% of the 1736 of a power of ten or more had the right sign. The check of ωB97M-V, whose marks were 2 powers of ten, 50% and 85%, was missed. For the 172 with a ligand that we class, like this one, as binding by two donors, the mean error was +9.8, with a standard deviation of 4.6. For the 137 with this case's charges, the mean error was +7.7, with a standard deviation of 4.2. For the 19 with this ion, the mean error was +18.2, with a standard deviation of 9.7. For the 27 with this ligand, the mean error was +10.1, with a standard deviation of 3.0.", "log₁₀ K of binding": {"ωB97M-V": 21.8, "PBE0-D3(BJ)": 21.8, "r²SCAN-D4": 22.0, "LC-ωPBE-D3(BJ)": 22.4}, "agreement": "The 4 methods agree in sign, and span 0.6, or 3% of ωB97M-V's value. They share the structures and the model of the water, whose errors aren't in that spread.", "in_another_continuum": {"ωB97M-V in C-PCM": 28.8}}], "free_energy's_parts_kJ_per_mol": {"ωB97M-V energy in a vacuum": -937.6, "ωB97M-V SMD solvation": 822.1, "B3LYP-D4 nuclear motion, with spin and symmetry": -8.8, "total with no outer waters": -124.3, "ωB97M-V change to the model with outer waters": 60.6, "total with 12 outer waters": -63.7}, "species": [{"species": "[Fe(C₅H₇O₂)(H₂O)₄]²⁺", "spin": "sextet", "spins_tried": ["sextet"], "ωB97M-V_⟨S²⟩": 8.756, "coordination_number": 6, "shape": "octahedral", "opposite_each_other": ["H₂O and H₂O", "H₂O and carbonyl O of C₅H₇O₂", "H₂O and carbonyl O of C₅H₇O₂"], "bonds_to_the_centre": [{"donor": "carbonyl O of C₅H₇O₂", "B3LYP-D4_lengths_Å": [1.928, 1.95], "ωB97M-V_bond_orders": [0.42, 0.39]}, {"donor": "H₂O", "B3LYP-D4_lengths_Å": [2.088, 2.089, 2.097, 2.105], "ωB97M-V_bond_orders": [0.23, 0.23, 0.2, 0.2]}], "ωB97M-V_charges_e": {"Fe": 1.94, "C₅H₇O₂": -0.45, "H₂O, on average": 0.13}, "ωB97M-V_spin_on_the_centre": 4.33, "most_positive_proton": {"on": "O", "ωB97M-V_charge_e": 0.449, "B3LYP-D4_bond_length_Å": 0.973}, "ωB97M-V_levels_eV": {"highest filled": -9.493, "lowest empty": -1.956}, "ωB97M-V_dipole_D": 13.13, "ωB97M-V_SMD_solvation_energy_kJ_per_mol": -863.3, "B3LYP-D4_zero_point_energy_kJ_per_mol": 552.6, "symmetry_number": 2, "searched": {"relaxations by the learned potential": 880, "constitutions ranked by DFT": 82, "forms that DFT began to relax": 15}, "its_clusters_with_outer_waters": [{"hydrogen_bonds_given_to_the_outer_waters": 8, "hydrogen_bonds_taken_from_them": 3, "ωB97M-V_charge_on_them_e": 0.6, "B3LYP-D4_bonds_to_the_centre_Å": {"carbonyl O of C₅H₇O₂": [1.991, 1.999], "H₂O": [2.046, 2.054, 2.06, 2.063]}, "ωB97M-V_chemical_potential_less_that_with_no_outer_waters_kJ_per_mol": -57.0}]}, {"species": "C₅H₇O₂⁻", "spin": "singlet", "ωB97M-V_most_negative_donor's_charge_e": -0.73, "ωB97M-V_levels_eV": {"highest filled": -7.917, "lowest empty": 1.159}, "ωB97M-V_dipole_D": 3.38, "ωB97M-V_SMD_solvation_energy_kJ_per_mol": -252.1, "B3LYP-D4_zero_point_energy_kJ_per_mol": 285.4, "symmetry_number": 1, "searched": {"relaxations by the learned potential": 176, "constitutions ranked by DFT": 1, "forms that DFT began to relax": 3}, "its_clusters_with_outer_waters": [{"hydrogen_bonds_given_to_the_outer_waters": 0, "hydrogen_bonds_taken_from_them": 6, "ωB97M-V_charge_on_them_e": -0.41, "ωB97M-V_chemical_potential_less_that_with_no_outer_waters_kJ_per_mol": -14.3}, {"hydrogen_bonds_given_to_the_outer_waters": 0, "hydrogen_bonds_taken_from_them": 5, "ωB97M-V_charge_on_them_e": -0.37, "ωB97M-V_chemical_potential_less_that_with_no_outer_waters_kJ_per_mol": -11.1}, {"hydrogen_bonds_given_to_the_outer_waters": 0, "hydrogen_bonds_taken_from_them": 5, "ωB97M-V_charge_on_them_e": -0.37, "ωB97M-V_chemical_potential_less_that_with_no_outer_waters_kJ_per_mol": -7.1}]}, {"species": "[Fe(C₅H₇O₂)₂(H₂O)₂]⁺", "spin": "sextet", "spins_tried": ["sextet"], "ωB97M-V_⟨S²⟩": 8.756, "coordination_number": 6, "shape": "octahedral", "opposite_each_other": ["H₂O and carbonyl O of C₅H₇O₂", "H₂O and carbonyl O of C₅H₇O₂", "carbonyl O of C₅H₇O₂ and carbonyl O of C₅H₇O₂"], "bonds_to_the_centre": [{"donor": "carbonyl O of C₅H₇O₂", "B3LYP-D4_lengths_Å": [1.963, 1.973, 1.982, 1.99], "ωB97M-V_bond_orders": [0.36, 0.35, 0.31, 0.3]}, {"donor": "H₂O", "B3LYP-D4_lengths_Å": [2.147, 2.159], "ωB97M-V_bond_orders": [0.18, 0.17]}], "ωB97M-V_charges_e": {"Fe": 1.9, "C₅H₇O₂, on average": -0.56, "H₂O, on average": 0.11}, "ωB97M-V_spin_on_the_centre": 4.31, "most_positive_proton": {"on": "O", "ωB97M-V_charge_e": 0.441, "B3LYP-D4_bond_length_Å": 0.972}, "ωB97M-V_levels_eV": {"highest filled": -9.207, "lowest empty": -1.448}, "ωB97M-V_dipole_D": 6.35, "ωB97M-V_SMD_solvation_energy_kJ_per_mol": -231.7, "B3LYP-D4_zero_point_energy_kJ_per_mol": 714.3, "symmetry_number": 1.0, "searched": {"relaxations by the learned potential": 616, "constitutions ranked by DFT": 56, "forms that DFT began to relax": 18}, "other_forms": [{"form": "[Fe(C₅H₇O₂)₂(H₂O)]⁺", "spin": "sextet", "shape": "trigonal bipyramidal", "donors": {"carbonyl O of C₅H₇O₂": 4, "H₂O": 1}, "free_energy_above_it_with_no_outer_waters_kJ_per_mol": {"ωB97M-V": 25.2, "PBE0-D3(BJ)": 18.8, "r²SCAN-D4": 22.4, "LC-ωPBE-D3(BJ)": 18.1}}], "B3LYP-D4_harmonic_wavenumbers_cm⁻¹": "37i 21 32 48 50 88 89 91 101 106 109 127 142 161 162 164 170 172 193 195 233 243 252 261 296 304 327 417 420 437 445 448 452 552 558 570 571 586 599 668 671 672 679 818 820 960 961 963 964 1026 1026 1026 1027 1036 1036 1041 1044 1210 1210 1298 1304 1344 1346 1356 1356 1360 1362 1418 1419 1419 1420 1432 1433 1434 1435 1556 1556 1568 1570 1579 1580 3036 3036 3036 3036 3111 3111 3112 3112 3162 3163 3163 3164 3230 3231 3733 3739 3809 3815", "B3LYP-D4_atoms_Å": "Fe 0.000 0.000 0.000; C 0.490 4.092 1.204; C 0.408 2.603 1.362; O 0.302 1.931 0.271; C 0.458 2.015 2.636; C 0.442 0.629 2.870; C 0.563 0.091 4.264; O 0.337 -0.248 1.937; H 0.589 4.607 2.167; H 1.351 4.339 0.561; H -0.415 4.449 0.684; H 0.554 2.675 3.497; H 0.657 0.889 5.011; H 1.442 -0.572 4.318; H -0.322 -0.526 4.490; C 3.730 -0.932 -1.904; C 2.281 -0.559 -1.813; O 1.813 -0.427 -0.622; C 1.515 -0.370 -2.973; C 0.154 -0.015 -2.976; C -0.581 0.168 -4.270; O -0.534 0.174 -1.909; H 4.331 -0.172 -1.378; H 3.889 -1.889 -1.381; H 4.072 -1.019 -2.942; H 2.008 -0.504 -3.935; H 0.059 -0.014 -5.142; H -1.443 -0.518 -4.294; H -0.983 1.193 -4.313; O -0.472 -2.094 -0.011; O -2.095 0.282 0.439; H -1.201 -2.360 0.574; H -0.697 -2.444 -0.889; H -2.643 0.506 -0.332; H -2.263 0.981 1.094", "its_clusters_with_outer_waters": [{"hydrogen_bonds_given_to_the_outer_waters": 4, "hydrogen_bonds_taken_from_them": 4, "ωB97M-V_charge_on_them_e": 0.15, "B3LYP-D4_bonds_to_the_centre_Å": {"carbonyl O of C₅H₇O₂": [1.977, 1.998, 2.008, 2.008], "H₂O": [2.085, 2.112]}, "ωB97M-V_chemical_potential_less_that_with_no_outer_waters_kJ_per_mol": -25.4}], "the_first_cluster's_B3LYP-D4_atoms_Å": "Fe 0.000 0.000 0.000; C 0.006 4.135 1.241; C 0.064 2.642 1.372; O 0.177 1.982 0.273; C 0.012 2.040 2.639; C 0.159 0.662 2.875; C 0.177 0.130 4.276; O 0.307 -0.207 1.942; H -0.103 4.631 2.212; H 0.926 4.490 0.747; H -0.837 4.409 0.586; H -0.090 2.693 3.504; H -0.004 0.915 5.020; H 1.155 -0.341 4.469; H -0.584 -0.661 4.371; C 4.021 -0.492 -1.521; C 2.539 -0.274 -1.566; O 1.939 -0.220 -0.432; C 1.881 -0.152 -2.802; C 0.508 0.076 -2.958; C -0.093 0.196 -4.326; O -0.312 0.208 -1.973; H 4.473 0.209 -0.803; H 4.219 -1.511 -1.148; H 4.486 -0.374 -2.507; H 2.486 -0.224 -3.704; H 0.657 0.097 -5.120; H -0.865 -0.581 -4.448; H -0.598 1.172 -4.413; O -0.325 -2.052 -0.166; O -2.065 0.229 0.381; H -0.501 -2.531 0.702; H -1.099 -2.262 -0.768; H -2.617 0.228 -0.435; H -2.450 -0.464 0.987; O -3.884 -3.626 0.277; H -3.305 -4.405 0.512; H -4.787 -3.966 0.198; O -0.806 -3.318 2.085; H -0.014 -3.225 2.676; H -1.516 -2.731 2.417; O -3.048 -1.672 1.999; H -3.723 -1.388 2.633; H -3.480 -2.357 1.428; O 0.489 3.408 -2.141; H 0.360 2.882 -1.324; H -0.013 2.930 -2.818; O -0.825 -6.310 -1.379; H 0.048 -6.708 -1.244; H -0.671 -5.559 -2.005; O -0.465 -4.132 -3.042; H 0.370 -3.798 -2.672; H -1.158 -3.547 -2.660; O -2.388 -2.600 -1.763; H -2.751 -1.724 -2.017; H -3.030 -2.986 -1.118; O 2.987 -2.311 1.266; H 2.707 -1.432 0.947; H 2.703 -2.898 0.531; O 1.523 -3.082 3.436; H 2.087 -2.797 2.669; H 1.882 -3.939 3.708; O -2.078 -5.492 0.943; H -1.512 -4.822 1.387; H -1.587 -5.763 0.130; O 1.809 -3.613 -0.959; H 1.039 -3.045 -0.720; H 1.535 -4.510 -0.715; O -3.018 0.066 -2.170; H -3.563 0.617 -2.750; H -2.078 0.287 -2.361"}], "run_times": ["a search by a learned potential (OrbMol-v2, with a cheap continuum), with single points by B3LYP-D4 in C-PCM water in PySCF (33 atoms): 1,343 s on 16 vCPUs (AMD EPYC).", "relaxation of the likeliest forms by B3LYP-D4 in C-PCM water, in PySCF, 4 runs (27 to 38 atoms): 1,129 to 2,703 s each on 16 vCPUs (AMD EPYC, Intel Xeon).", "a search by a learned potential (OrbMol-v2, with a cheap continuum), with single points and forces by B3LYP-D4 in C-PCM water in PySCF, 3 runs (30 to 41 atoms): 683 to 2,054 s each on 16 vCPUs (AMD EPYC, Intel Xeon).", "a search by a learned potential (OrbMol-v2, with a cheap continuum and a closed-shell stand-in for the centre), with single points and forces by B3LYP-D4 in C-PCM water in PySCF, 2 runs (30 to 41 atoms): 793 to 2,458 s each on 16 vCPUs (AMD EPYC).", "a search by a learned potential (OrbMol-v2, with a cheap continuum), with single points by B3LYP-D4 in C-PCM water in PySCF, 2 runs (3 to 14 atoms): 18 to 142 s each on 8 vCPUs (AMD EPYC).", "relaxation of the likeliest forms by B3LYP-D4 in C-PCM water, in PySCF, 2 runs (3 to 14 atoms): 17 to 129 s each on 4 vCPUs (AMD EPYC).", "vibrations by B3LYP-D4 in C-PCM water, in PySCF, 2 runs (3 to 14 atoms): 5 to 218 s each on 4 vCPUs (AMD EPYC).", "def2-TZVPD single points in PySCF, in four functionals in SMD water, and in ωB97M-V also in C-PCM and a vacuum, 6 runs (3 to 27 atoms): 11 to 1,645 s each on 4 vCPUs (AMD EPYC, Intel Xeon).", "def2-TZVPD single points in PySCF, in four functionals in SMD water, and in ωB97M-V also in C-PCM and a vacuum, 5 runs (30 to 35 atoms): 1,184 to 2,676 s each on 8 vCPUs (AMD EPYC).", "vibrations by B3LYP-D4 in C-PCM water, in PySCF (27 atoms): 1,260 s on 16 vCPUs (AMD EPYC).", "a search of outer waters by a learned potential (OrbMol-v2, with a cheap continuum), 5 runs (50 to 71 atoms): 949 to 1,542 s each on 32 vCPUs (AMD EPYC, Intel Xeon).", "relaxation with outer waters by B3LYP-D4 in C-PCM water, in PySCF, 2 runs (63 to 71 atoms): 912 to 2,698 s each on 32 vCPUs (AMD EPYC).", "vibrations with outer waters by B3LYP-D4 in C-PCM water, in PySCF, 18 runs (50 to 71 atoms): 952 to 4,144 s each on 32 vCPUs (AMD EPYC, Intel Xeon).", "def2-TZVPD single points in PySCF, in three functionals in SMD water (63 atoms): 1,877 s on 32 vCPUs (AMD EPYC).", "relaxation with outer waters by B3LYP-D4 in C-PCM water, in PySCF, 3 runs (50 atoms): 524 to 617 s each on 16 vCPUs (AMD EPYC).", "def2-TZVPD single points in PySCF, in three functionals in SMD water, 3 runs (50 atoms): 1,127 to 1,220 s each on 16 vCPUs (AMD EPYC).", "vibrations by B3LYP-D4 in C-PCM water, in PySCF, 2 runs (32 to 35 atoms): 1,428 to 2,642 s each on 32 vCPUs (AMD EPYC, Intel Xeon).", "def2-TZVPD single points in PySCF, in three functionals in SMD water (71 atoms): 2,014 s on 60 vCPUs (AMD EPYC)."]}